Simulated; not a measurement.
{"formula": "Ba4CaZr5O15", "space_group": "I-42m", "property": "spin–orbit splittings at the band edges", "method": {"name": "r²SCAN with spin–orbit coupling", "program": "dft", "known_error": "In our tests on 11 semiconductors with no atom heavier than tellurium, r²SCAN's split-off energies were typically 5% under the measured ones (in Carrier and Wei, arXiv:cond-mat/0403409), while its gaps are usually too narrow, and its spin splittings have had only one test against measurement (Sakano et al., arXiv:1205.3005)."}, "notes": ["The bands, and so the gap, were made self-consistent with spin–orbit coupling, with no atom moved.", "Coordinates of k are in the reciprocal axes of the conventional cell.", "The remaining notes are on the crystal's structure and ground state.", "The gap in r²SCAN is typically 20 to 30% too narrow, by our tests."], "caution": "Some of these results are doubtful; see the notes after them.", "structure": {"cell": {"a": 5.881, "c": 42.026}, "sites": [["Ba", "2a", 0, 0, 0], ["Ba", "2b", 0, 0, 0.5], ["Ba", "4e", 0, 0, 0.0999], ["Ba", "4e", 0, 0, 0.2011], ["Ba", "4e", 0, 0, 0.3988], ["Ca", "4e", 0, 0, 0.3002], ["Zr", "4d", 0, 0.5, 0.25], ["Zr", "8h", 0, 0.5, 0.0504], ["Zr", "8h", 0, 0.5, 0.1514], ["O", "4c", 0, 0.5, 0], ["O", "8h", 0, 0.5, 0.1009], ["O", "8h", 0, 0.5, 0.2007], ["O", "8i", 0.1954, 0.1954, 0.2541], ["O", "8i", 0.2051, 0.2051, 0.654], ["O", "8i", 0.2117, 0.2117, 0.85], ["O", "8i", 0.2298, 0.2298, 0.0504], ["O", "8i", 0.2299, 0.2299, 0.4497]], "relaxed_in": "r²SCAN", "starting_structure": "a calculated one from the Materials Project"}, "values": {"r²SCAN_gap_without_the_coupling_eV": 3.89, "r²SCAN_gap_with_the_coupling_eV": 3.86, "valence_top_at": "zone-boundary point k = (0.5, 0.5, 0)", "conduction_bottom_at": "Γ", "valence_spin_splitting_meV": 0, "valence_spin_splitting_coefficient_α_eV_Å": "under 0.05", "conduction_spin_splitting_meV": 0, "conduction_spin_splitting_coefficient_α_eV_Å": "under 0.05"}, "ground_state": {"method": "r²SCAN", "program": "dft", "energy_above_hull_meV_per_atom": 29, "magnetic_order": "none"}, "notes_on_the_results": {"notes": ["Without the coupling, the conduction edge at Γ has three levels within 7.5 meV. With it, the second pair of levels there lies 7.2 meV higher than the first, and the third 77 meV higher. The closest fit to one threefold level has a split-off energy of 73 meV, with the reverse of the coupling's sign in p orbitals. That doesn't count as a value, since without the coupling another level lies only 142 meV beyond them, and may be among those pairs.", "Without the coupling, the valence edge isn't a threefold level that lies clear of the other bands, so it gets no split-off energy.", "Spins at the valence edge: the band's two branches lie within 1 meV of each other. Near the zone-boundary point k = (0.5, 0.5, 0) they have no splitting that is linear in k, or one with a coefficient under 0.05 eV Å.", "Spins at the conduction edge: the band's two branches lie within 1 meV of each other. Near Γ they have no splitting that is linear in k, or one with a coefficient under 0.05 eV Å. The fit gives about 0.007, which is too small to be resolved here.", "The remaining notes are on the crystal's structure and ground state.", "Learned potentials relaxed some other structures of this formula and put them higher, and DFT didn't calculate them, so one may still be lower."]}, "run_times": {"this_property": ["r²SCAN+SOC single point with band energies (50 atoms, 25 k-points, with a search for the band edges over many further k-points): 3.6 min on 16 vCPUs (AMD EPYC)."]}}